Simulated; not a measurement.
{"formula": "K3ReTeO8", "space_group": "R3m", "property": "band gap", "method": {"name": "HSE06, without phonons or spin–orbit coupling, but for the values that name the coupling", "program": "dft"}, "notes": ["HSE06's band edges were sought on its k-mesh, at points where the ground state's bands lie at or near their edges, and where its own levels pointed to a narrower gap. So a place that symmetry doesn't fix is usually taken from those bands, and is only rough.", "The change that spin–orbit coupling makes to the gap is from HSE06 made self-consistent with it.", "Coordinates of k are in the reciprocal axes of the conventional cell."], "values": {"band_gap_eV": 4.82, "gap_type": "indirect", "valence_top_at": "Γ", "conduction_bottom_at": "near k = (0.33, 0, 1.33)", "least_direct_gap_eV": 4.85, "least_direct_gap_at": "zone-boundary point k = (0, 0, 1.5)", "band_gap_with_spin_orbit_eV": 4.79, "least_direct_gap_with_spin_orbit_eV": 4.83}, "structure": {"cell": {"a": 6.074, "c": 21.297}, "sites": [["K", "3a", 0, 0, 0], ["K", "3a", 0, 0, 0.1884], ["K", "3a", 0, 0, 0.3922], ["Re", "3a", 0, 0, 0.5975], ["Te", "3a", 0, 0, 0.7897], ["O", "3a", 0, 0, 0.5165], ["O", "3a", 0, 0, 0.8754], ["O", "9b", 0.1623, 0.8377, 0.7602], ["O", "9b", 0.1781, 0.8219, 0.2911]], "relaxed_in": "r²SCAN", "starting_structure": "a calculated one, made by putting other elements into a structure from the Materials Project or the Crystallography Open Database and relaxing it with the learned potential PET-OMat"}, "ground_state": {"method": "r²SCAN", "program": "dft", "energy_above_hull_meV_per_atom": 21, "band_gap_eV": 3.65, "band_gap_with_spin_orbit_eV": 3.62, "magnetic_order": "none"}, "notes_on_the_results": {"on_the_method": {"known_error": "In our tests on 35 oxides of early transition metals to which it gave over 4 eV, HSE06's gap was always wider than the measured one, mostly an edge of absorption, by 1.0 eV on average."}}, "run_times": {"this_property": ["HSE06 single point with band energies, 2 runs (13 atoms, 25 k-points): 11 s (bands at 4 k-points) and 24 s (bands at 3 k-points) on 16 vCPUs.", "HSE06+SOC single point with band energies (13 atoms, 25 k-points, bands at 3 k-points): 4.0 min on 16 vCPUs (Intel Xeon).", "Together these used 73 vCPU-minutes."]}}